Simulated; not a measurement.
{"formula": "In2Ga2Sn", "space_group": "C2/m", "property": "relaxed structure and formation energy", "method": {"name": "r²SCAN", "program": "dft", "known_error": "On alloys and other crystals with few anions or none in our tests, it missed measured formation enthalpies by 0.05 eV per atom and volumes by 1.5% on average. Its competing phases and elements may have used any of our builds. Put on one zero, their energies agreed within 0.13 meV per atom in nine of ten, but about one magnetic run in fifty ended in another state."}, "notes": ["The hull is built from a list of measured and predicted phases of these elements, in the same method. Most of those were relaxed by a learned potential and then loosely by DFT, which in a few left the potential's cell as it was.", "The states at the Fermi level are averaged over about 0.1 eV.", "A label such as In1 counts that element's sites, in the structure's order.", "The formation energy is relative to tetragonal In, α-Ga and grey Sn.", "Our list of phases has no other structure of this formula, so none was compared.", "r²SCAN puts grey tin, the reference for Sn, about 0.1 eV per atom too far below white tin, the metal (against the real difference in Mehl et al., arXiv:2010.07168). So a metal's formation energy can be about 0.1 eV too high for each Sn atom, as our fit to measured intermetallics also finds, with a wide scatter. That changes its energy above the hull only where elemental Sn is a competing phase."], "caution": "Some of these results are doubtful; see the notes after them.", "structure": {"cell": {"a": 12.08, "b": 4.721, "c": 9.739, "beta": 119.54}, "sites": [["In", "4i", 0.0988, 0, 0.4013], ["In", "4i", 0.3634, 0, 0.8073], ["Ga", "4i", 0.0653, 0, 0.9258], ["Ga", "4i", 0.3231, 0, 0.0853], ["Sn", "4i", 0.3561, 0, 0.3878]], "relaxed_in": "r²SCAN", "before_relaxation": {"source": "a calculated one from the Alexandria database", "space_group": "C2/m", "cell": {"a": 11.394, "b": 4.971, "c": 10.343, "beta": 122.7}, "sites": [["In", "4i", 0.0499, 0, 0.3727], ["In", "4i", 0.3385, 0, 0.8093], ["Ga", "4i", 0.0935, 0, 0.9637], ["Ga", "4i", 0.3733, 0, 0.1362], ["Sn", "4i", 0.3371, 0, 0.3932]]}}, "values": {"formation_energy_eV_per_atom": 0.067, "energy_above_hull_meV_per_atom": 74, "cohesive_energy_eV_per_atom": 2.68, "band_gap_eV": 0.0, "states_at_fermi_level_per_eV_per_atom": 0.37, "unenhanced_sommerfeld_coefficient_mJ_per_K2_per_mol_of_atoms": 0.88, "density_g_per_cm3": 6.71, "volume_Å3_per_atom": 24.16, "magnetic_order": "none", "formation_energy_with_spin_orbit_eV_per_atom": 0.067, "band_gap_with_spin_orbit_eV": 0.0, "states_at_fermi_level_with_spin_orbit_per_eV_per_atom": 0.37, "dimensions_of_bonding": 3, "is_polar": false, "nearest_neighbours_Å": {"Ga–Ga": 2.61, "Ga–Sn": 2.77, "In–Ga": 2.8}, "neighbours": {"In1": "1 Ga at 2.80 Å, 3 Sn (2 at 3.00 and 1 at 3.18 Å) and 4 In (2 at 3.29, 1 at 3.66 and 1 at 3.73 Å) [2 more Sn at 3.71 Å]", "In2": "6 Ga at 2.98 to 3.39 Å, 4 In (2 at 3.29, 1 at 3.57 and 1 at 3.66 Å) and 2 Sn at 3.35 Å", "Ga1": "4 Ga (1 at 2.61, 1 at 2.71 and 2 at 2.75 Å) and 5 In (1 at 2.80, 2 at 3.17 and 2 at 3.30 Å)", "Ga2": "5 Ga (1 at 2.71, 2 at 2.75 and 2 at 2.93 Å), 1 Sn at 2.77 Å and 2 In at 2.98 and 3.39 Å", "Sn": "1 Ga at 2.77 Å, 5 In (2 at 3.00, 1 at 3.18 and 2 at 3.35 Å) and 1 Sn at 3.06 Å"}, "lowest_mixture_of_other_formulas": [{"formula": "In", "space_group": "Cmce", "share_of_atoms": 0.4, "formation_energy_eV_per_atom": -0.019, "lies_below_the_elements_reference": true, "structure_is_by_analogy": true}, {"formula": "Ga", "share_of_atoms": 0.4}, {"formula": "Sn", "share_of_atoms": 0.2}], "energy_above_that_mixture_meV_per_atom": 74}, "notes_on_the_results": {"notes": ["DFT reaches this structure both by itself and after a learned potential has taken the relaxation's first steps. No distortion of lower symmetry was looked for, except any that an order of spins or orbitals brings, so the crystal may be unstable against one.", "The values with spin–orbit coupling rest on a further run, with no atom moved. All the others leave it out. The coupling's change in the states at the Fermi level is only rough, above all near a band's edge, since its tetrahedra aren't corrected for the bands' curvature.", "The crystal's relaxation moved far from the starting structure.", "No moments survive from a start with parallel spins."]}, "run_times": {"relaxation_and_ground_state": ["The learned potential PET-MAD, first guess at the structure, which DFT may not use (10 atoms): 14 s on 4 vCPUs (AMD EPYC).", "r²SCAN single point, 3 runs (10 atoms): from 11 s (48 k-points, spin-polarised) to 17 s (50 k-points, spin-polarised) on 4 vCPUs (AMD EPYC), summing to 41 s.", "r²SCAN single point, 2 runs (10 atoms): 8 s (144 k-points, spin-polarised, light settings) and 12 s (384 k-points) on 16 vCPUs (AMD EPYC).", "r²SCAN relaxation, 5 runs (10 atoms): from 12 s (72 k-points, 7 steps) to 33 s (384 k-points, 8 steps) on 16 vCPUs (AMD EPYC), summing to 1.8 min.", "r²SCAN single point with band energies (10 atoms, 200 k-points, bands at 270 k-points): 22 s on 16 vCPUs (AMD EPYC).", "r²SCAN single point with density of states (10 atoms, 100 k-points, 800-point k-mesh for the density of states): 14 s on 16 vCPUs (AMD EPYC).", "r²SCAN+SOC single point with density of states (10 atoms, 100 k-points, 800-point k-mesh for the density of states): 41 s on 16 vCPUs (AMD EPYC).", "Together these used 59 vCPU-minutes."]}}